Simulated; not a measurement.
{"formula": "TaVMn4", "space_group": "F-43m", "property": "relaxed structure and formation energy", "method": {"name": "r²SCAN", "program": "dft", "known_error": "On magnetic metals in our tests, it missed measured formation enthalpies by 0.08 eV per atom and volumes by 2% on average. Its competing phases and elements may have used any of our builds. Put on one zero, their energies agreed within 0.13 meV per atom in nine of ten, but about one magnetic run in fifty ended in another state."}, "notes": ["A learned potential took the relaxation's first steps, and DFT finished it. No distortion of lower symmetry was looked for, except any that an order of spins or orbitals brings, so the crystal may be unstable against one.", "The values with spin–orbit coupling rest on a further run, with no atom moved and the spins started along c. All the others leave it out.", "The hull is built from a list of measured and predicted phases of these elements, in the same method. Most of those were relaxed by a learned potential and then loosely by DFT, which in a few left the potential's cell as it was.", "In our tests the cohesive energies of 22 transition metals missed by 0.4 eV per atom on average, and a compound carries its elements' errors in proportion.", "The states at the Fermi level are averaged over about 0.1 eV.", "The formation energy is relative to bcc Ta, bcc V and antiferromagnetic δ-Mn (lower in r²SCAN than its usual form).", "Our list of phases has no other structure of this formula, so none was compared.", "r²SCAN can give a metal moments that are too large, or that the real one lacks, and can choose the wrong order."], "caution": "Some of these results are doubtful; see the notes after them.", "values": {"formation_energy_eV_per_atom": 0.024, "energy_above_hull_meV_per_atom": 148, "cohesive_energy_eV_per_atom": 4.23, "band_gap_eV": 0.0, "states_at_fermi_level_per_eV_per_atom": 0.66, "unenhanced_sommerfeld_coefficient_mJ_per_K2_per_mol_of_atoms": 1.56, "density_g_per_cm3": 9.24, "volume_Å3_per_atom": 13.52, "magnetic_order": "antiferromagnetic", "kind_of_order_is_decided_in_this_method": true, "net_moment_μB_per_formula_unit": 0.0, "formation_energy_with_spin_orbit_eV_per_atom": 0.022, "band_gap_with_spin_orbit_eV": 0.0, "states_at_fermi_level_with_spin_orbit_per_eV_per_atom": 0.66, "dimensions_of_bonding": 3, "is_polar": false, "nearest_neighbours_Å": {"Mn–Mn": 2.41, "Ta–Mn": 2.85, "V–Mn": 2.85}, "neighbours": {"Ta": "12 Mn at 2.85 Å and 4 V at 2.98 Å", "V": "12 Mn at 2.85 Å and 4 Ta at 2.98 Å", "Mn": "6 Mn (3 at 2.41 and 3 at 2.45 Å), 3 V at 2.85 Å and 3 Ta at 2.85 Å [icosahedron]"}, "lowest_mixture_of_other_formulas": [{"formula": "VMn2", "space_group": "I4/mmm", "share_of_atoms": 0.5, "formation_energy_eV_per_atom": -0.161, "structure_is_by_analogy": true}, {"formula": "TaMn", "space_group": "Pm-3m", "share_of_atoms": 0.333, "formation_energy_eV_per_atom": -0.131, "structure_is_by_analogy": true}, {"formula": "Mn", "share_of_atoms": 0.167}], "energy_above_that_mixture_meV_per_atom": 148}, "structure": {"cell": {"a": 6.872}, "sites": [["Ta", "4a", 0, 0, 0], ["V", "4c", 0.25, 0.25, 0.25], ["Mn", "16e", 0.624, 0.624, 0.624]], "relaxed_in": "r²SCAN", "before_relaxation": {"source": "a calculated one from the Alexandria database", "space_group": "F-43m", "cell": {"a": 6.694}, "sites": [["Ta", "4a", 0, 0, 0], ["V", "4c", 0.25, 0.25, 0.25], ["Mn", "16e", 0.6248, 0.6248, 0.6248]]}}, "notes_on_the_results": {"notes": ["In its magnetic order, a distortion strains the crystal by up to 0.3% and shifts atoms by up to 0.04 Å, which is averaged out in the structure that is given."]}, "run_times": {"relaxation_and_ground_state": ["The learned potential PET-OMat, first guess at the structure, which DFT may not use (6 atoms): 7 s on 4 vCPUs (Intel Xeon).", "r²SCAN single point, 2 runs (6 atoms, spin-polarised): 12 s (5×5×5 k-mesh) and 27 s (8×8×8 k-mesh, light settings) on 4 vCPUs (Intel Xeon).", "r²SCAN relaxation (6 atoms, 8×8×8 k-mesh, spin-polarised, 8 steps): 25 s on 4 vCPUs (AMD EPYC).", "r²SCAN relaxation, 4 runs (spin-polarised): from 12 s (6 atoms, 8×8×8 k-mesh, 6 steps) to 22 s (12 atoms, 256 k-points, 6 steps) on 16 vCPUs (AMD EPYC), summing to 62 s.", "r²SCAN single point, 15 runs: from 6 s (6 atoms, 8×8×8 k-mesh, light settings) to 59 s (12 atoms, 256 k-points, spin-polarised, light settings) on 4 vCPUs, summing to 5.2 min.", "r²SCAN single point, 3 runs (12 atoms, spin-polarised): from 9 s (256 k-points, light settings) to 19 s (490 k-points) on 16 vCPUs (AMD EPYC), summing to 39 s.", "r²SCAN single point with band energies (12 atoms, 490 k-points, bands at 149 k-points, spin-polarised): 37 s on 16 vCPUs (AMD EPYC).", "r²SCAN single point with density of states (12 atoms, 108 k-points, 864-point k-mesh for the density of states, spin-polarised): 16 s on 16 vCPUs (AMD EPYC).", "r²SCAN+SOC single point with density of states (12 atoms, 108 k-points, 864-point k-mesh for the density of states): 38 s on 16 vCPUs (AMD EPYC).", "Together these used 77 vCPU-minutes."]}}